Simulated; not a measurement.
{"formula": "Nb2Co2Pd", "space_group": "P4/mbm", "property": "plasma frequency and Fermi velocity", "method": {"name": "r²SCAN", "program": "The DFT code and BoltzTraP2 26.3.1", "known_error": "In our tests on 28 metals, its plasma frequencies missed the measured ones by 13% in the median and were mostly too high, most of all in the magnets Fe and FeSn, at 1.7 and 2.6 times the measured."}, "notes": ["BoltzTraP2 interpolated the bands from 648 irreducible k-points. The sums over the Fermi surface are at 300 K, without spin–orbit coupling. The plasma frequency is Drude's, unscreened. All electrons are taken to have one mean free path λ, which isn't calculated. Correlations that make electrons heavier are left out.", "These are the figures of the magnetic order that is given, and can change much with that order.", "The remaining notes are on the crystal's structure and ground state.", "r²SCAN puts the magnetic metals Cr, Fe and Co too low in energy beside many of their compounds, so one that has been made can seem unstable, most of all where that element is among its competing phases.", "r²SCAN can give a metal moments that are too large, or that the real one lacks, and can choose the wrong order."], "structure": {"cell": {"a": 6.906, "c": 2.988}, "sites": [["Nb", "4g", 0.1704, 0.6704, 0], ["Co", "4h", 0.3696, 0.8696, 0.5], ["Pd", "2b", 0, 0, 0.5]], "relaxed_in": "r²SCAN", "starting_structure": "a calculated one from the Alexandria database"}, "values": {"plasma_frequency_eV": 2.83, "rms_fermi_velocity_1e5_m_per_s": 2.79, "resistivity_times_mean_free_path_1e-16_ohm_m2": 18.9, "lowest_plasma_frequency_eV": 2.48, "highest_plasma_frequency_eV": 3.42, "resistivity_times_mean_free_path_along_best_axis_1e-16_ohm_m2": 15.1, "resistivity_times_mean_free_path_along_worst_axis_1e-16_ohm_m2": 21.7}, "ground_state": {"method": "r²SCAN", "program": "dft", "energy_above_hull_meV_per_atom": 51, "magnetic_order": "antiferromagnetic"}, "notes_on_the_results": {"notes": ["The plasma frequency is 2.48 eV in the ab plane and 3.42 along c, with a root mean square of 2.83. On their own k-mesh, these sums have 0.56 states per eV and atom at the Fermi level.", "The resistivity times λ is 21.7 × 10⁻¹⁶ Ω m² in the ab plane and 15.1 along c, with a harmonic mean of 18.9."]}, "run_times": {"this_property": ["r²SCAN single point with band energies, 6 runs (10 atoms, 600 k-points, spin-polarised): from 29 s (bands at 324 k-points) to 37 s (bands at 320 k-points) on 16 vCPUs (AMD EPYC), summing to 3.2 min.", "BoltzTraP2, band interpolation and Boltzmann transport, 3 runs (10 atoms, 14 bands): from 4 s (99 irreducible k-points) to 6 s (648 irreducible k-points) on 4 vCPUs (AMD EPYC), summing to 15 s.", "Together these used 53 vCPU-minutes."]}}